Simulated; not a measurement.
{"material": "amorphous In₁₁Sn₇S₈₂", "nominal_atomic_percent": {"In": 11.0, "S": 82.0, "Sn": 7.0}, "how_its_cells_were_made": "A learned potential (a NEP) cooled 6 melts of about 100 atoms (starting temperature 1200 K) at 0.7 K/ps, under 0.3 GPa, and another, PET-MAD, annealed them. VASP, in r²SCAN+rVV10 without spin, then relaxed each glass's atoms and volume at 0 K. The melts were cooled under a load, which was chosen to bring six trial glasses near their measured densities. So fast a quench leaves more disorder than a real glass has, and the composition may really crystallise or unmix.", "cell": "Number 4 of 6. One cell's values scatter about the glass's.", "atoms_in_the_cell": {"In": 10, "S": 80, "Sn": 7}, "structure": {"method": "A learned potential's quench, last relaxed in r²SCAN+rVV10 by our DFT code.", "cubic_cell_side_angstrom": 13.496, "positions_angstrom": {"In": [[3.67, 4.39, 0.61], [10.04, 5.73, 0.01], [13.08, 9.62, 11.89], [1.04, 2.55, 2.81], [2.85, 6.47, 3.66], [7.53, 3.96, 1.48], [2.95, 7.09, 11.54], [11.05, 3.22, 2.18], [6.47, 6.43, 12.66], [0.06, 3.94, 12.31]], "S": [[9.58, 3.27, 0.09], [11.25, 5.71, 7.34], [1.52, 5.2, 1.96], [10.21, 8.81, 4.26], [1.38, 8.39, 13.19], [0.75, 5.26, 5.91], [5.23, 7.03, 10.34], [0.85, 10.52, 9.74], [4.29, 7.17, 0.3], [7.49, 10.15, 9.09], [11.42, 8.45, 8.9], [11.26, 5.86, 2.3], [9.42, 9.85, 2.7], [12.52, 3.06, 4.3], [12.57, 2.64, 10.45], [7.15, 9.32, 12.76], [13.41, 3.5, 8.76], [9.03, 7.13, 4.57], [6.54, 4.14, 6.37], [13.33, 12.3, 12.24], [3.43, 0.36, 10.19], [2.54, 9.89, 4.36], [6.63, 1.58, 2.16], [6.51, 8.18, 6.58], [9.07, 3.78, 9.38], [11.76, 6.38, 9.19], [11.67, 12.88, 0.05], [3.99, 13.25, 3.72], [12.11, 9.36, 0.88], [6.12, 2.22, 5.64], [8.65, 6.54, 11.34], [10.3, 0.65, 2.71], [0.27, 7.82, 3.6], [3.21, 2.04, 1.52], [1.69, 12.77, 13.08], [5.11, 4.61, 7.65], [3.72, 8.82, 3.07], [1.04, 0.67, 7.66], [10.09, 13.34, 7.75], [5.73, 3.73, 9.62], [6.18, 10.32, 0.76], [8.36, 7.26, 6.49], [3.88, 11.16, 8.66], [7.21, 2.51, 9.32], [12.74, 11.55, 6.94], [2.45, 6.4, 6.1], [9.11, 13.17, 11.38], [4.61, 1.0, 11.68], [4.31, 12.71, 7.15], [10.94, 9.24, 10.67], [13.08, 2.42, 0.72], [0.64, 9.83, 3.58], [5.12, 11.59, 4.21], [8.03, 12.91, 5.27], [10.13, 11.89, 12.71], [7.1, 11.87, 3.79], [5.88, 3.98, 12.97], [11.43, 11.75, 5.46], [7.7, 0.52, 12.62], [2.28, 11.67, 1.17], [8.45, 5.64, 9.44], [11.7, 12.65, 8.66], [1.09, 8.95, 8.53], [7.92, 6.46, 1.25], [1.42, 7.2, 9.46], [5.89, 13.03, 12.48], [6.85, 10.12, 7.16], [0.61, 13.46, 3.71], [4.49, 0.84, 8.4], [3.55, 9.46, 7.76], [2.44, 4.57, 11.83], [2.64, 2.82, 4.99], [8.9, 3.86, 3.79], [10.58, 1.58, 6.67], [12.54, 6.52, 5.97], [1.65, 2.54, 8.37], [3.61, 10.1, 11.5], [10.09, 8.99, 0.94], [12.37, 6.18, 12.47], [4.95, 4.96, 2.98]], "Sn": [[5.76, 9.39, 10.69], [11.84, 0.65, 4.68], [13.19, 6.98, 1.26], [4.68, 2.55, 3.52], [8.29, 1.54, 4.01], [3.75, 9.67, 0.48], [2.25, 0.43, 5.52]]}}, "density": {"method": "The volume that VASP's r²SCAN+rVV10 gave after the learned potential's quench.", "known_error": "It was about 4% under the measured density in 32 chalcogenide glasses and films.", "g_per_cm3": 3.07}, "thermal_conductivity": {"method": "Calculated by the harmonic theory of Allen and Feldman, in r²SCAN+rVV10 without spin, by our plane-wave PAW DFT code. That relaxed the cell's atoms again at its volume, to 0.003 eV/Å, and found its force constants by perturbation theory, at 300 eV and Γ. They were interpolated to 4×4×4 wavevectors, with the long-ranged forces of the Born charges. A mode's diffusivity sums its couplings to the others by the heat flux, and we gave that sum's delta function a Gaussian's standard deviation of 0.66 meV, which is four spacings of the lower half of the modes. The modes have Bose–Einstein statistics, and the structure is frozen at every temperature. Anharmonicity, the long free paths of sound waves, any electrons' heat and a film's interfaces are left out.", "known_error": "It usually reads low, and it failed its check on changes. For about 35 chalcogenide glasses and films at room temperature, it gave a median of about 0.75 of the measured value, and 0.6 to 1.15 for eight in ten. Most bulk selenides read about 0.7, as did Ge₂Sb₂Te₅, the best-measured film, while one laboratory's films and two Te-rich glasses mostly read high. It followed the changes among bulk Ge–Ga–Se glasses, but among like tellurides it did worse than assuming none. Other temperatures are unchecked, and many such glasses soften or crystallise below 600 K.", "at_300_k_w_per_m_k": 0.21, "along_x_y_and_z_at_300_k_w_per_m_k": [0.291, 0.158, 0.181], "by_temperature_w_per_m_k": {"100 K": 0.172, "150 K": 0.192, "200 K": 0.202, "250 K": 0.207, "300 K": 0.21, "400 K": 0.213, "500 K": 0.214, "600 K": 0.215}}, "dielectric_response": {"method": "Perturbation theory in r²SCAN+rVV10 by our DFT code, on one shifted k-point, with the ions' part from the harmonic modes at Γ. One soft mode can dominate that part in a cell.", "known_error": "These weren't checked against measurements, and defect levels in a quenched cell's gap can inflate them. In 99 chalcogenide cells the electronic constant was a median 6% above that of a method in VASP, and the static one 9%.", "electronic_dielectric_constant": 6.31, "static_dielectric_constant": 10.8, "mean_born_charges_e": {"In": 3.07, "S": -0.68, "Sn": 3.39}}, "run_times": ["r²SCAN+rVV10 relaxation, perturbation theory with a field and Allen–Feldman sums in our DFT code (97 atoms): 448 s on 16 vCPUs (AMD EPYC)."]}